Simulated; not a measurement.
{"formula": "Ta2V3C4", "space_group": "C2/m", "property": "electric field gradients and quadrupole couplings", "method": {"name": "r²SCAN", "program": "dft", "known_error": "In our tests on 74 crystals, 83 quadrupole couplings of various elements lay typically 10% from the measured ones, and within 25% four times in five, though small ones can be far off."}, "notes": ["The gradients are for atoms at rest. Vzz is the tensor's principal value of largest size. A coupling is the size of eQVzz/h, for the isotope's tabulated quadrupole moment Q (Stone, IAEA, INDC(NDS)-0833, 2021). A site's number counts its element's sites in the structure's order.", "Spin–orbit coupling is left out, which can move the gradients at and beside Ta. In our tests it moved some heavy elements' by next to nothing, and Bi's in Bi₂Se₃ by over half."], "caution": "Some of these results are doubtful; see the notes after them.", "values": {"sites": {"Ta": {"Vzz_1e21_V_per_m2": -13.4, "asymmetry": 0.16, "isotope": "181Ta", "quadrupole_coupling_size_MHz": 1028, "highest_NQR_line_MHz": 220}, "V1": {"Vzz_1e21_V_per_m2": -3.26, "asymmetry": 0.21, "Vzz_axis": "towards a neighbouring C", "isotope": "51V", "quadrupole_coupling_size_MHz": 4.1, "highest_NQR_line_MHz": 0.875}, "V2": {"Vzz_1e21_V_per_m2": -0.82, "asymmetry": 0.82, "Vzz_axis": "towards a neighbouring C", "isotope": "51V", "quadrupole_coupling_size_MHz": 1.03, "highest_NQR_line_MHz": 0.205}, "C1": {"Vzz_1e21_V_per_m2": -0.54, "asymmetry": 0.74}, "C2": {"Vzz_1e21_V_per_m2": -0.95, "asymmetry": 0.08}}}, "structure": {"cell": {"a": 9.868, "b": 3.013, "c": 7.311, "beta": 118.22}, "sites": [["Ta", "4i", 0.4016, 0, 0.6082], ["V", "2a", 0, 0, 0], ["V", "4i", 0.2138, 0, 0.818], ["C", "4i", 0.1984, 0, 0.2936], ["C", "4i", 0.3955, 0, 0.0953]], "relaxed_in": "r²SCAN", "starting_structure": "a calculated one from the Alexandria database"}, "ground_state": {"method": "r²SCAN", "program": "dft", "energy_above_hull_meV_per_atom": 88, "magnetic_order": "none"}, "notes_on_the_results": {"notes": ["By Löwdin's projections, V1's d orbitals hold 3.78 electrons, and dxy + dx²−y² − (dxz + dyz)/2 − dz² is −0.21, with z along the axis of Vzz; V2's d orbitals hold 3.82 electrons, and dxy + dx²−y² − (dxz + dyz)/2 − dz² is −0.20, with z along the axis of Vzz. These counts move charge from anions to cations, so they compare only between sites with like neighbours, and to about 0.03 electron. A positive imbalance makes Vzz more positive, but uneven p orbitals, which aren't counted, often outweigh it.", "At Ta, C1 and C2, a coarser mesh of k-points may change the gradient by up to a quarter, or by 0.04 × 10²¹ V/m² where it is small.", "Where the asymmetry is near 1, Vzz's sign and axis say little."]}, "run_times": {"this_property": ["r²SCAN single point with electric field gradients, 2 runs (9 atoms): 17 s (2,100 k-points) and 33 s (4,200 k-points) on 16 vCPUs (AMD EPYC).", "r²SCAN single point (9 atoms, 972 k-points): 13 s on 16 vCPUs (AMD EPYC).", "Together these used 17 vCPU-minutes."]}}